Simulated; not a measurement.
{"formula": "SrLa2ZrO6", "space_group": "R3", "property": "dielectric response", "method": {"name": "r²SCAN perturbation theory, at 0 K", "program": "dft", "known_error": "In our tests against measurements, in r²SCAN, electronic permittivities under 5, in transition metals' compounds, were typically 10% off (4 crystals), and static ones under 20 were 4% off (85, mostly measured at room temperature)."}, "notes": ["The indices and the reflectance, at normal incidence, hold well below the gap and above the vibrations, and the polarisability is by Clausius and Mossotti's relation. A single permittivity is a mean over directions, and the single index and the reflectance follow from the mean electronic permittivity. The principal indices are listed lowest first, and the birefringence is their spread.", "Tensors have x along a and y in the plane of a and b, and a Born tensor is that of the atom at its site's listed position, with a row for each direction of the field. An element's sites are numbered in the structure's order.", "The listed frequencies are harmonic, at Γ and transverse, with each degenerate set given once. Stability away from Γ wasn't calculated.", "The static permittivity is for a cell that keeps its shape, so it leaves out any part from a piezoelectric strain.", "The remaining notes are on the crystal's structure and ground state.", "The gap in r²SCAN is typically 20 to 30% too narrow, by our tests."], "structure": {"cell": {"a": 6.034, "c": 15.243}, "sites": [["Sr", "3a", 0, 0, 0], ["La", "3a", 0, 0, 0.2278], ["La", "3a", 0, 0, 0.7289], ["Zr", "3a", 0, 0, 0.5096], ["O", "9b", 0.0511, 0.3382, 0.1136], ["O", "9b", 0.0652, 0.6646, 0.271]], "relaxed_in": "r²SCAN", "starting_structure": "a calculated one from the Alexandria database"}, "values": {"static_permittivity": 19.1, "electronic_permittivity": 4.08, "ionic_permittivity": 15.1, "refractive_index": 2.02, "principal_refractive_indices": [1.981, 2.038, 2.038], "birefringence": 0.057, "reflectance_below_the_gap": 0.114, "electronic_polarisability_Å3_per_formula_unit": 19.4, "static_permittivity_tensor": [[18.8, 0, 0], [0, 18.8, 0], [0, 0, 19.8]], "electronic_permittivity_tensor": [[4.15, 0, 0], [0, 4.15, 0], [0, 0, 3.93]], "born_charges_e": [{"site": "Sr", "mean": 2.59, "tensor": [[2.67, 0.06, 0], [-0.06, 2.67, 0], [0, 0, 2.43]]}, {"site": "La1", "mean": 4.06, "tensor": [[4.51, -0.24, 0], [0.24, 4.51, 0], [0, 0, 3.17]]}, {"site": "La2", "mean": 4.2, "tensor": [[4.13, -0.03, 0], [0.03, 4.13, 0], [0, 0, 4.34]]}, {"site": "Zr", "mean": 4.87, "tensor": [[5.04, 0.3, 0], [-0.3, 5.04, 0], [0, 0, 4.54]]}, {"site": "O1", "mean": -2.6, "tensor": [[-2.56, -0.32, -0.64], [-0.31, -2.98, -0.43], [-0.81, -0.51, -2.27]]}, {"site": "O2", "mean": -2.64, "tensor": [[-3.14, 0.42, 0.1], [0.46, -2.21, 0.37], [0.07, 0.38, -2.56]]}], "infrared_active_frequencies_cm-1": [113, 138, 153, 162, 184, 195, 226, 267, 277, 305, 312, 318, 379, 409, 433, 448, 525, 622], "permittivity_that_each_adds": [0.1, 0.21, 0.38, 0.76, 3.07, 2.92, 0.03, 0.77, 0.67, 0.39, 4.39, 0.31, 0.41, 0.37, 0.13, 0.17, 0.0, 0.0], "other_optical_frequencies_cm-1": [], "highest_polar_longitudinal_frequency_cm-1": 625}, "ground_state": {"method": "r²SCAN", "program": "dft", "energy_above_hull_meV_per_atom": 67, "magnetic_order": "none"}, "notes_on_the_results": {"notes": ["Of the 15.1 that the ions add to the mean permittivity, 4.39 comes from the vibration at 312 cm⁻¹ (kinetic energy 75% O and 21% Zr), 3.07 from that at 184 cm⁻¹ (41% O, 28% La and 22% Sr) and 2.92 from that at 195 cm⁻¹ (37% O, 31% Sr, 19% Zr and 13% La). The lowest vibration that adds 0.1 or more is at 138 cm⁻¹ (87% La), and adds 0.21. The polar vibrations' mean frequency, weighted by what each adds and taken over inverse squares, is 223 cm⁻¹.", "The lowest optical vibration's kinetic energy is 76% La and 14% Zr, and the highest one's 100% O."]}, "run_times": {"this_property": ["r²SCAN DFPT Γ-point phonons, permittivity and Born charges with their ground state (10 atoms, 4×4×4 k-mesh, further k-points of its own for the field's response): 33 s on 16 vCPUs (Intel Xeon)."]}}